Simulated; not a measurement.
{"formula": "Cr2MnGeN", "space_group": "I4/mcm", "property": "electric field gradients and quadrupole couplings", "method": {"name": "r²SCAN", "program": "dft", "known_error": "In our tests on 74 crystals, none a known magnet or with a U, 83 quadrupole couplings lay typically 10% from the measured ones, but small ones can be far off, and in four salts with nearly degenerate d orbitals Fe's Mössbauer splittings were mostly 1.6 to 3 times too large."}, "notes": ["The gradients are for atoms at rest. Vzz is the tensor's principal value of largest size. A coupling is the size of eQVzz/h, for the isotope's tabulated quadrupole moment Q (Stone, IAEA, INDC(NDS)-0833, 2021).", "The gradients are those of the magnetic state, whose order, uneven filling of the orbitals or slight distortion can give a site a gradient or an asymmetry that the structure's symmetry forbids. Where it makes a site's atoms differ, the largest is given. An NQR line leaves out the hyperfine field of that order, which would split it.", "The remaining notes are on the crystal's structure and ground state.", "r²SCAN can give a metal moments that are too large, or that the real one lacks, and can choose the wrong order.", "r²SCAN puts the magnetic metals Cr, Fe and Co too low in energy beside many of their compounds, so this crystal's energy above the hull may be too high."], "caution": "Some of these results are doubtful; see the notes after them.", "values": {"sites": {"Cr": {"Vzz_1e21_V_per_m2": -2.85, "asymmetry": 0.43, "isotope": "53Cr", "quadrupole_coupling_size_MHz": 10.3, "highest_NQR_line_MHz": 5.33}, "Mn": {"Vzz_1e21_V_per_m2": -4.74, "asymmetry": 0.0, "Vzz_axis": "along c (towards a neighbouring N)", "isotope": "55Mn", "quadrupole_coupling_size_MHz": 37.8, "highest_NQR_line_MHz": 11.3}, "Ge": {"Vzz_1e21_V_per_m2": -8.39, "asymmetry": 0.0, "isotope": "73Ge", "quadrupole_coupling_size_MHz": 39.7, "highest_NQR_line_MHz": 6.62}, "N": {"Vzz_1e21_V_per_m2": 1.32, "asymmetry": 0.0, "isotope": "14N", "quadrupole_coupling_size_MHz": 0.652, "highest_NQR_line_MHz": 0.489}}}, "structure": {"cell": {"a": 5.381, "c": 8.27}, "sites": [["Cr", "8h", 0.1833, 0.6833, 0], ["Mn", "4a", 0, 0, 0.25], ["Ge", "4b", 0, 0.5, 0.25], ["N", "4c", 0, 0, 0]], "relaxed_in": "r²SCAN", "starting_structure": "a calculated one, made by putting other elements into a structure from the Materials Project or the Crystallography Open Database and relaxing it with the learned potential PET-OMat"}, "ground_state": {"method": "r²SCAN", "program": "dft", "energy_above_hull_meV_per_atom": 88, "magnetic_order": "ferrimagnetic"}, "notes_on_the_results": {"notes": ["By Löwdin's projections, Mn's d orbitals hold 5.62 electrons, and dxy + dx²−y² − (dxz + dyz)/2 − dz² is +0.03, with z along the axis of Vzz. These counts move charge from anions to cations, so they compare only between sites with like neighbours, and to about 0.03 electron. A positive imbalance makes Vzz more positive, but uneven p orbitals, which aren't counted, often outweigh it.", "At Cr, Ge and N, a coarser mesh of k-points may change the gradient by up to a quarter, or by 0.04 × 10²¹ V/m² where it is small."]}, "run_times": {"this_property": ["r²SCAN single point with electric field gradients, 2 runs (10 atoms, spin-polarised): 36 s (12×12×12 k-mesh) and 57 s (15×15×15 k-mesh) on 16 vCPUs (AMD EPYC).", "r²SCAN single point (10 atoms, 9×9×9 k-mesh, spin-polarised): 57 s on 4 vCPUs (AMD EPYC).", "Together these used 29 vCPU-minutes."]}}